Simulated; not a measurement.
{"formula": "CuCr5Se8", "space_group": "F-43m", "property": "magnetic ground state among collinear orders", "method": {"name": "r²SCAN", "program": "dft", "known_error": "On metals of V to Ni other than oxides and halides in our tests, it told rightly whether a magnet has a net moment or is an antiferromagnet in 82 of 96, made strong magnets' net moments 14% too large on average, and gave moments to 13 of 22 that have no magnetic order. Its competing phases and elements may have used one too. Put on one zero, their energies agreed within 0.13 meV per atom in nine of ten, but about one magnetic run in fifty ended in another state."}, "notes": ["The moments are spins alone, and a site's is that within a sphere whose radius is about 0.4 of its atom's shortest bond.", "A label such as Cr1 counts that element's sites, in the structure's order.", "The polarisation is averaged over about 0.1 eV.", "Without a U, r²SCAN can turn an insulating sulfide or selenide with moments into a metal, as r²SCAN did GaV₄S₈ in our tests, though most such metals had no gap in HSE06 either.", "r²SCAN can give a metal moments that are too large, or that the real one lacks, and can choose the wrong order.", "r²SCAN's large moments on Cr made several metals' volumes over 5% too large in our tests."], "caution": "Some of these results are doubtful; see the notes after them.", "values": {"magnetic_order": "ferromagnetic", "kind_of_order_is_decided_in_this_method": true, "net_moment_μB_per_formula_unit": 15.0, "magnetisation_T": 0.61, "site_moments_μB": {"Cu": -0.16, "Cr1": 3.26, "Cr2": 2.97, "Se1": -0.17, "Se2": -0.16}, "spin_polarisation_at_fermi_level_percent": 100, "whole_band_gap_of_the_insulating_spin_eV": 1.58, "list_of_orders": [{"order": "parallel spins", "energy_meV_per_magnetic_atom": 0}, {"order": "spins opposed in half of the Cr2–Cr2 pairs at 3.64 Å, none at 3.78 Å and 1/4 of the Cr1–Cr2 pairs at 4.36 Å", "energy_meV_per_magnetic_atom": 64}, {"order": "spins opposed in none of the Cr2–Cr2 pairs at 3.64 Å, 2/3 at 3.78 Å and 1/3 of the Cr1–Cr2 pairs at 4.36 Å", "energy_meV_per_magnetic_atom": 64}]}, "structure": {"cell": {"a": 10.489}, "sites": [["Cu", "4a", 0, 0, 0], ["Cr", "4c", 0.25, 0.25, 0.25], ["Cr", "16e", 0.6275, 0.6275, 0.6275], ["Se", "16e", 0.3842, 0.3842, 0.3842], ["Se", "16e", 0.8676, 0.8676, 0.8676]], "relaxed_in": "r²SCAN", "starting_structure": "a calculated one, made by putting other elements into a structure from the Materials Project or the Crystallography Open Database and relaxing it with the learned potential PET-OMat"}, "ground_state": {"method": "r²SCAN", "program": "dft", "energy_above_hull_meV_per_atom": 17}, "notes_on_the_results": {"notes": ["By their coarse meshes of k-points, the list's energies can be several meV off.", "This is the lowest state found from ten collinear starts. The list's distances and energies, per Cr, are from rougher runs with fewer k-points, on the structure relaxed from parallel spins. With the two compared states relaxed and with the full k-points, the best other state (spins opposed in none of the Cr2–Cr2 pairs at 3.64 Å, 2/3 at 3.78 Å and 1/3 of Cr1–Cr2 at 4.36 Å) lies 50 meV per Cr higher. The list leaves out further states, from +89 up.", "The Cr ions lie on a symmetry axis and, by a rough count from the net moment, may have their d level partly filled, and no run started from a Jahn–Teller distortion that alternates from ion to ion. So r²SCAN could have missed a gap that needs such a distortion, or an order of the orbitals or charges.", "It is a half-metal, with its gap in the minority spin."]}}